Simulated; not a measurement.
{"formula": "SnSeS", "space_group": "P3m1", "property": "large polarons", "method": {"name": "r²SCAN+rVV10, by Fröhlich's model and Feynman's solution of it, from the band masses, the Born charges and the vibrations at Γ, with the response to a field in r²SCAN", "program": "dft", "known_error": "In our tests on six simple semiconductors and halides, the electrons' coupling lay within 20% of the value that follows from measurements in five (listed by Devreese, arXiv:cond-mat/0004497) and was half of it in CuCl (whose measured phonon we took from memory), and holes, edges of d or f bands and compounds of Pb, Bi or Po weren't tested."}, "notes": ["Spin–orbit coupling is left out. Where an edge is made of the levels of Sn or Se, other than s levels, it can change that carrier's mass severalfold, and the other values change with the mass.", "Masses are in electron masses, at the polar phonons' energy from each band edge, and α is the Fröhlich coupling. The model leaves out short-range forces, which can trap a carrier whatever its α.", "Here k is in the reciprocal vectors of the cell that is given.", "The remaining notes are on the crystal's structure and ground state.", "The gap in r²SCAN+rVV10 is typically 20 to 30% too narrow, by our tests.", "With spin–orbit coupling a gap in r²SCAN+rVV10 is usually too narrow, so it needn't be nearer the real one than the gap without."], "caution": "Some of these results are doubtful; see the notes after them.", "structure": {"cell": {"a": 3.744, "c": 6.097}, "sites": [["Sn", "1a", 0, 0, 0], ["Se", "1b", "1/3", "2/3", 0.2611], ["S", "1c", "2/3", "1/3", 0.7624]], "relaxed_in": "r²SCAN+rVV10", "starting_structure": "a calculated one from the Materials Project"}, "values": {"electron_frohlich_coupling": 0.737, "electron_polaron_binding_meV": 23, "electron_polaron_mass_m_e": 0.43, "hole_frohlich_coupling": null, "hole_polaron_binding_meV": null, "hole_polaron_mass_m_e": null, "mean_longitudinal_polar_phonon_meV": 30}, "ground_state": {"method": "r²SCAN+rVV10", "program": "dft", "energy_above_hull_meV_per_atom": 14, "magnetic_order": "none"}, "notes_on_the_results": {"notes": ["ε∞ is 7.90 and ε₀ is 14.9, and 1/ε∞ − 1/ε₀, as a mean over directions, is 0.0551. The longitudinal polar modes that screen most lie between 26 and 33 meV.", "Electrons, at a point near k = (0, 0.45, 0.33): the conductivity mass is 0.37, and α uses ⟨√m⟩² = 0.40. Summed over the polar modes, α is 0.74, and with a mean phonon of 30 meV the length √(ħ/2mω) is 17.6 Å. The polaron is bound by 22.6 meV, and its mass is 0.43. With the band's anisotropy, the coupling is taken to add to the polaron's mass as α = 0.83 would in a round band. By direction and band, the masses run from about 0.22 to 0.66 or more, so one mass stands for them only roughly.", "Holes, at a point near k = (0.09, 0, 0.24): the conductivity mass is 0.68, and α uses ⟨√m⟩² = 1.1. Summed over the polar modes, α is 1.16, and with a mean phonon of 30 meV the length √(ħ/2mω) is 10.9 Å. The polaron is bound by 35.7 meV, and its mass is 0.94. With the band's anisotropy, the coupling is taken to add to the polaron's mass as α = 1.73 would in a round band. By direction and band, the masses run from about 0.29 to 11 or more, so one mass stands for them only roughly. None of these numbers for the holes counts as a value, since in r²SCAN+rVV10 another valley at A, or a flat stretch of the band, lies within 0.05 eV of their edge, and the model leaves that out.", "With so narrow a calculated gap, ε∞ and a light band's mass can be far off, and the polarons' values with them.", "The remaining notes are on the crystal's structure and ground state.", "Another structure of this formula, one from OQMD in space group Pmn2_1, lies 9 meV per atom below the crystal."]}, "run_times": {"this_property": ["r²SCAN+rVV10 finite-difference Γ-point phonons with their ground state (3 atoms, 243 k-points): 25 s on 4 vCPUs (AMD EPYC).", "r²SCAN DFPT permittivity and Born charges with their ground state (3 atoms, 243 k-points, further k-points of its own for the field's response): 26 s on 4 vCPUs (Intel Xeon).", "r²SCAN+rVV10 single point with band energies, 6 runs (3 atoms, 144 k-points): from 4 s (bands at 1 k-point) to 9 s (bands at 197 k-points) on 4 vCPUs (AMD EPYC), summing to 39 s.", "Together these used 6.0 vCPU-minutes."]}}